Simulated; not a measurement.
{"formula": "Pd2AuSn4", "space_group": "R-3m", "property": "Mössbauer parameters", "of": {"nucleus": "119Sn"}, "method": {"name": "r²SCAN", "program": "dft", "known_error": "In our tests its isomer shifts missed 27 measured ones by 0.12 mm/s on average, and its splittings were typically a quarter off, and too large for tin(II)."}, "notes": ["The parameters are for atoms at rest. Velocities are for the γ ray of 23.87 keV. The splitting has the sign of eQVzz, for the excited level's tabulated quadrupole moment Q of −132 mb (Stone, IAEA, INDC(NDS)-0833, 2021). A site's number counts its element's sites in the structure's order.", "The isomer shift is against CaSnO₃ or SnO₂, from the density at the nucleus by a straight line that is fitted to the measured shifts of 27 sites. How well it ranks similar crystals hasn't been tested.", "Spin–orbit coupling is left out, which can move the gradients at and beside Au and Sn. In our tests it moved some heavy elements' by next to nothing, and Bi's in Bi₂Se₃ by over half."], "values": {"sites": {"Sn1": {"isomer_shift_mm_per_s": 2.07, "quadrupole_splitting_mm_per_s": -0.2, "Vzz_1e21_V_per_m2": 2.42, "asymmetry": 0, "Vzz_axis": "along c (towards a neighbouring Pd)"}, "Sn2": {"isomer_shift_mm_per_s": 2.26, "quadrupole_splitting_mm_per_s": -0.58, "Vzz_1e21_V_per_m2": 7.01, "asymmetry": 0, "Vzz_axis": "along c"}}, "mean_isomer_shift_mm_per_s": 2.17}, "structure": {"cell": {"a": 4.364, "c": 27.99}, "sites": [["Pd", "6c", 0, 0, 0.0994], ["Au", "3a", 0, 0, 0], ["Sn", "6c", 0, 0, 0.1993], ["Sn", "6c", 0, 0, 0.3848]], "relaxed_in": "r²SCAN", "starting_structure": "a calculated one from the Alexandria database"}, "ground_state": {"method": "r²SCAN", "program": "dft", "energy_above_hull_meV_per_atom": 0, "magnetic_order": "none"}, "notes_on_the_results": {"notes": ["By Löwdin's projections, Sn1's valence shell holds 1.45 s and 2.52 p electrons, of which the p orbital along the axis of Vzz holds 0.84 electrons, and the two across it 0.84 each on average; Sn2's valence shell holds 1.61 s and 2.58 p electrons, of which the p orbital along the axis of Vzz holds 0.80 electrons, and the two across it 0.89 each on average. These counts move charge from anions to cations, so they compare only between sites with like neighbours, and to about 0.03 electron. In our tests an imbalance of under 0.2 electron followed the gradient poorly. In a few test crystals an s electron was worth about +3.6 mm/s of shift, and a p electron −0.4."]}, "run_times": {"this_property": ["r²SCAN single point with electric field gradients (7 atoms, 2,700 k-points): 12 s on 16 vCPUs (AMD EPYC).", "r²SCAN single point with electric field gradients (7 atoms, 1,350 k-points): 21 s on 4 vCPUs (AMD EPYC).", "r²SCAN single point (7 atoms, 722 k-points): 21 s on 4 vCPUs (AMD EPYC).", "Together these used 6.0 vCPU-minutes."]}}